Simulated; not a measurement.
{"formula": "Ba2AgAu3Sb4", "space_group": "P-4m2", "property": "electric field gradients and quadrupole couplings", "method": {"name": "r²SCAN+rVV10", "program": "dft", "known_error": "These runs use's own PAW data, which differ from the ground state's."}, "notes": ["The gradients are for atoms at rest. Vzz is the tensor's principal value of largest size. A coupling is the size of eQVzz/h, for the isotope's tabulated quadrupole moment Q (Stone, IAEA, INDC(NDS)-0833, 2021). A site's number counts its element's sites in the structure's order.", "Spin–orbit coupling is left out, which can move the gradients at and beside Au and Sb. In our tests it moved some heavy elements' by next to nothing, and Bi's in Bi₂Se₃ by over half."], "caution": "Some of these results are doubtful; see the notes after them.", "values": {"sites": {"Ba": {"Vzz_1e21_V_per_m2": 2.17, "asymmetry": 0.19, "isotope": "137Ba", "quadrupole_coupling_size_MHz": 12.4, "highest_NQR_line_MHz": 6.24}, "Ag": {"Vzz_1e21_V_per_m2": -1.85, "asymmetry": 0.0}, "Au1": {"Vzz_1e21_V_per_m2": -4.07, "asymmetry": 0.0, "Vzz_axis": "along c", "isotope": "197Au", "quadrupole_coupling_size_MHz": 53.9, "highest_NQR_line_MHz": 26.9}, "Au2": {"Vzz_1e21_V_per_m2": -9.33, "asymmetry": 0.01, "Vzz_axis": "along c (towards a neighbouring Sb)", "isotope": "197Au", "quadrupole_coupling_size_MHz": 123, "highest_NQR_line_MHz": 61.7}, "Sb1": {"Vzz_1e21_V_per_m2": -24.9, "asymmetry": 0.0, "isotope": "121Sb", "quadrupole_coupling_size_MHz": 327, "highest_NQR_line_MHz": 98.1}, "Sb2": {"Vzz_1e21_V_per_m2": -25.6, "asymmetry": 0.0, "isotope": "121Sb", "quadrupole_coupling_size_MHz": 336, "highest_NQR_line_MHz": 101}, "Sb3": {"Vzz_1e21_V_per_m2": -11.0, "asymmetry": 0.17, "isotope": "121Sb", "quadrupole_coupling_size_MHz": 145, "highest_NQR_line_MHz": 43.2}}}, "structure": {"cell": {"a": 4.862, "c": 11.194}, "sites": [["Ba", "2g", 0, 0.5, 0.243], ["Ag", "1a", 0, 0, 0], ["Au", "1b", 0.5, 0.5, 0], ["Au", "2g", 0, 0.5, 0.6291], ["Sb", "1c", 0.5, 0.5, 0.5], ["Sb", "1d", 0, 0, 0.5], ["Sb", "2g", 0, 0.5, 0.8702]], "relaxed_in": "r²SCAN+rVV10", "starting_structure": "a calculated one from the Alexandria database"}, "ground_state": {"method": "r²SCAN+rVV10", "program": "dft", "energy_above_hull_meV_per_atom": 4, "magnetic_order": "none"}, "notes_on_the_results": {"notes": ["At Au2, a coarser mesh of k-points changes the gradient by 5%.", "By Löwdin's projections in the DFT code, Au1's d orbitals hold 9.71 electrons, and dxy + dx²−y² − (dxz + dyz)/2 − dz² is +0.02, with z along the axis of Vzz; Au2's d orbitals hold 9.64 electrons, and dxy + dx²−y² − (dxz + dyz)/2 − dz² is −0.01, with z along the axis of Vzz. These counts move charge from anions to cations, so they compare only between sites with like neighbours, and to about 0.03 electron. A positive imbalance makes Vzz more positive, but uneven p orbitals, which aren't counted, often outweigh it.", "The gradient at Au1 and Au2 is less sure than the known error says. Those of linear gold(I) were 11 to 38% too small, and those of square-planar gold(III) up to 1.9 mm/s off, most of all where the measured one is near zero.", "At Ba, Ag, Sb1, Sb2 and Sb3, a coarser mesh of k-points may change the gradient by up to a quarter, or by 0.04 × 10²¹ V/m² where it is small."]}, "run_times": {"this_property": ["r²SCAN+rVV10 single point with electric field gradients (10 atoms, 1,440 k-points): 4.1 min on 4 vCPUs (Intel Xeon).", "r²SCAN+rVV10 single point with electric field gradients on a coarser k-mesh as a check (10 atoms, 726 k-points): 3.4 min on 4 vCPUs (Intel Xeon).", "r²SCAN+rVV10 single point (10 atoms, 300 k-points): 61 s on 4 vCPUs (AMD EPYC).", "Together these used 34 vCPU-minutes."]}}